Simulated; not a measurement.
{"formula": "GaPaMoO6", "space_group": "P4_2nm", "property": "magnetic ground state among collinear orders", "method": {"name": "r²SCAN", "program": "dft", "known_error": "On compounds of Ce, Yb and the actinides in our tests, it told rightly whether a magnet has a net moment or is an antiferromagnet in 29 of 41, and gave moments to 30 of 43 that have no magnetic order. Its competing phases and elements may have used any of our builds. Put on one zero, their energies agreed within 0.13 meV per atom in nine of ten, but about one magnetic run in fifty ended in another state."}, "notes": ["The values leave out spin–orbit coupling.", "Few compounds of Pa have been made, so a missing competing phase is likelier than usual.", "Where empty 5f levels set the gap, that in r²SCAN can be far narrower than a hybrid functional's, and we haven't tested it against measurement."], "structure": {"cell": {"a": 4.776, "c": 9.557}, "sites": [["Ga", "2a", 0, 0, 0], ["Pa", "2a", 0, 0, 0.3432], ["Mo", "2a", 0, 0, 0.6648], ["O", "4c", 0.1842, 0.1842, 0.8377], ["O", "4c", 0.2173, 0.2173, 0.1582], ["O", "4c", 0.2164, 0.2164, 0.5108]], "relaxed_in": "r²SCAN", "starting_structure": "a calculated one from the Alexandria database"}, "values": {"magnetic_order": "none", "kind_of_order_is_decided_in_this_method": true, "net_moment_μB_per_formula_unit": 0.0}, "ground_state": {"method": "r²SCAN", "program": "dft", "energy_above_hull_meV_per_atom": 159}, "notes_on_the_results": {"notes": ["No moments survive from a start with parallel spins. The first, coarse run had moments, which died in the relaxation."]}}